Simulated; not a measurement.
{"material": "amorphous SiO₂/largely crystalline HfO₂ with an oxide layer of Yb", "family": "dipole layers between amorphous silica and largely crystalline hafnia", "design": {"dopant": "Yb", "codopant": null, "share": 50}, "added_cations_1e14_per_cm2": {"Yb": 7.26}, "method": "Learned potentials made this structure. NEP89 quenched the two films, and PET-MAD relaxed them, and then, with every mass set to 25 u, melted the middle of the stack at 5000 K, held it at 3200 K for 4.5 ps, cooled it to 1400 K in 9 ps and then to 100 K, and relaxed it. r²SCAN in VASP at 420 eV (PAW, Γ point, dipole correction) then relaxed it for up to 12 steps, towards 0.12 eV/Å. Atoms tagged 0 stayed where the potentials put them, and those tagged 2 moved as one body. A threshold shift is the vacuum step of a blank, which is the same stack with a layer of HfO₂, less this stack's. The learned potential is poor for open 4f shells, so it melted Lu in place of Yb, and only the DFT relaxation tells the two apart. There Yb is trivalent, with its 4f electrons held in the core, so their levels are left out of the gap. Our DFT code has no PAW file of Eu, Gd or Yb with 4f in the core, so VASP calculated these cells. The undoped ones are our DFT code's.", "check_against_measurements": "This method missed its check: for six elements, differences between mean shifts were 0.32 V off, where 0.25 was allowed and predicting no change gives 0.44. That supports a large change's direction, and not its size. The other quantities are unchecked. No measured shift was compared for Yb.", "limits": "There is no silicon channel, gate metal or fixed charge, and the layer was put at the interface by hand. The potentials have no explicit long-range electrostatics. PET-MAD's energies favour large dipoles more than r²SCAN's do, so it probably exaggerates differences between layers. The slab's free faces can set its gap. The melt's height is fixed by an assumed volume for each oxide, which the added thickness mostly repeats.", "note": "This is one small glass. Its step scatters from glass to glass by 0.6 to 1.2 V, depending on the layer, so only the mean of many is a prediction. A state's shares are of its weight inside VASP's PAW spheres, and another division would give other shares.", "zero_of_the_shifts": "The blank only adds HfO₂ to HfO₂, which should shift nothing, yet its vacuum step lies 0.26 ± 0.05 V from that of the stack with no layer, for an unknown cause. So the zero of these shifts is unsure by about that much, and those from the blank were mostly more negative than the measured ones.", "threshold_shift_of_all_cells_V": {"mean": -0.272, "standard_error": 0.088, "cells": 127, "mean_from_the_stack_with_no_layer": -0.004}, "r2SCAN": {"vacuum_step_hafnia_less_silica_eV": -0.909, "slab_gap_eV": 4.038, "highest_filled_state_shares": {"O": 0.9, "Si": 0.0, "Hf": 0.04, "Yb": 0.07}, "lowest_empty_state_shares": {"O": 0.15, "Si": 0.0, "Hf": 0.85, "Yb": 0.0}, "threshold_shift_V": -0.479, "largest_force_left_eV_per_angstrom": 0.268, "dopants": {"Yb": {"effective_coordination_number": 5.27, "oxygen_bond_angstrom": 2.203, "share_of_its_oxygens_on_Si": 0.22, "share_of_its_oxygens_on_Hf": 0.67}}, "Si_O_Si_bridges": 46, "oxygens_on_one_Si": 4, "O_O_bonds": 0}, "structure_from_the_learned_potentials": {"cell_angstrom": [10.5, 10.5, 29.0], "elements": "O O O Si O O Si Si O O O O O O Si O O Si Si O O O Si O O Si Si Si Si O O O Si Si O O O O O O O O O Si O Si O O O O O O Si Si Si O Si O Si O Si O O Si O Si Si O O O O O O O Hf O O O Hf O O O Hf O O O O Hf Hf Hf O Hf Hf Hf O Hf Hf O Hf O Hf Hf O O O Hf Hf O O O O O Hf O O O Hf O O O Hf Hf O Hf O Hf Hf O O O O O O O O O Hf O O O O O O O Yb Yb Yb O O O Yb O O O O Yb O Yb O Yb Yb O O O", "tags": "00101011101100111000011000001111010101111000110011001100011111110000110021212221121112122211212111211121221221111212221222212111111222112222121211111111111111111111", "positions_angstrom": [[1.993, 1.491, 8.821], [4.124, 2.274, 7.424], [2.039, 9.314, 12.133], [9.264, 4.665, 5.9], [8.658, 8.654, 9.865], [5.684, 2.677, 5.393], [4.839, 9.921, 9.474], [3.865, 3.987, 11.13], [8.428, 0.53, 10.44], [8.797, 4.752, 7.455], [7.536, 8.703, 12.36], [1.186, 5.78, 9.598], [2.145, 7.383, 7.885], [10.11, 0.345, 8.577], [6.674, 5.327, 10.739], [10.071, 8.879, 12.524], [3.552, 3.594, 9.602], [0.971, 0.713, 7.814], [4.201, 2.12, 5.819], [4.209, 0.537, 5.457], [8.827, 8.846, 5.91], [4.082, 2.624, 11.988], [8.766, 10.123, 9.146], [0.707, 1.694, 6.531], [6.186, 9.282, 5.889], [2.077, 8.446, 6.652], [9.853, 7.606, 6.22], [4.667, 9.713, 6.277], [4.976, 1.349, 11.523], [4.069, 7.937, 12.95], [7.83, 4.795, 11.768], [6.824, 4.816, 9.19], [0.854, 7.152, 8.849], [9.247, 4.145, 12.282], [7.365, 2.613, 7.524], [5.198, 4.896, 11.252], [4.688, 10.034, 7.866], [3.809, 8.992, 10.331], [0.976, 6.73, 12.145], [0.754, 8.26, 10.064], [0.766, 1.764, 15.603], [10.065, 7.369, 7.846], [2.804, 2.816, 5.246], [7.881, 3.848, 8.442], [4.688, 0.967, 9.969], [8.035, 1.984, 10.94], [1.689, 9.894, 7.256], [1.978, 3.761, 7.523], [10.398, 4.426, 11.168], [6.776, 6.917, 10.653], [3.549, 8.567, 5.976], [7.71, 10.076, 7.913], [3.669, 9.136, 11.984], [1.169, 5.399, 11.17], [2.926, 2.761, 8.392], [8.186, 3.61, 5.227], [1.425, 3.113, 6.137], [6.254, 9.4, 10.063], [8.738, 8.778, 13.48], [4.49, 0.043, 12.377], [7.316, 8.416, 10.782], [9.02, 2.47, 12.178], [6.532, 1.873, 11.554], [0.834, 8.339, 11.694], [9.304, 6.249, 5.484], [7.235, 2.443, 5.902], [7.643, 9.903, 6.302], [7.726, 0.898, 5.611], [8.431, 3.0, 9.732], [2.56, 4.762, 11.689], [0.268, 4.088, 5.567], [0.856, 7.983, 5.668], [8.114, 4.912, 23.72], [1.382, 8.492, 19.942], [1.57, 3.159, 23.344], [7.954, 3.119, 14.603], [8.111, 1.412, 23.716], [0.098, 10.16, 21.959], [9.484, 8.409, 22.246], [3.95, 1.448, 19.959], [3.409, 1.35, 16.259], [0.096, 3.161, 21.957], [5.153, 8.313, 18.015], [2.305, 5.189, 15.099], [8.878, 3.488, 17.962], [2.821, 10.167, 21.761], [3.914, 6.507, 18.104], [1.57, 10.16, 23.347], [1.57, 6.658, 23.34], [6.821, 6.659, 23.348], [8.576, 10.173, 14.323], [2.488, 3.2, 19.588], [4.236, 8.412, 22.243], [2.525, 10.215, 19.661], [2.864, 8.412, 23.713], [7.798, 10.042, 19.631], [7.685, 6.718, 19.738], [6.683, 8.334, 16.518], [6.817, 3.159, 23.345], [1.101, 9.96, 17.77], [7.874, 3.29, 19.691], [10.383, 5.051, 18.255], [0.422, 1.411, 23.773], [6.616, 8.416, 19.82], [2.865, 4.909, 23.711], [9.484, 1.41, 22.245], [7.378, 3.012, 16.403], [5.673, 8.414, 23.773], [5.346, 3.159, 21.955], [6.092, 1.473, 16.213], [8.757, 1.414, 19.97], [1.08, 6.772, 18.092], [4.773, 1.408, 17.796], [2.823, 6.661, 21.757], [8.974, 6.856, 18.175], [5.349, 6.662, 21.958], [4.232, 1.409, 22.245], [0.423, 4.913, 23.77], [9.186, 8.447, 20.163], [8.072, 10.16, 21.762], [6.82, 10.16, 23.345], [9.482, 4.91, 22.246], [8.115, 8.41, 23.718], [5.248, 4.872, 18.431], [0.424, 8.407, 23.771], [2.581, 6.685, 19.62], [10.446, 8.406, 18.525], [1.1, 3.401, 17.81], [6.365, 6.582, 18.184], [8.953, 9.811, 17.983], [9.215, 4.938, 20.062], [8.071, 6.66, 21.762], [0.099, 6.659, 21.951], [5.672, 4.91, 23.77], [3.927, 8.373, 20.028], [1.42, 4.929, 19.797], [4.235, 4.91, 22.241], [5.67, 1.409, 23.771], [2.818, 3.156, 21.758], [2.863, 1.412, 23.721], [3.95, 4.85, 20.109], [8.068, 3.164, 21.761], [1.376, 1.434, 19.565], [5.351, 10.161, 21.952], [0.343, 6.202, 14.708], [9.468, 1.732, 14.408], [7.449, 10.251, 16.305], [1.624, 8.076, 15.052], [3.747, 10.075, 18.074], [6.285, 10.444, 18.31], [2.314, 3.209, 16.034], [6.267, 2.848, 18.507], [4.1, 8.429, 16.223], [8.829, 7.501, 14.5], [9.799, 5.431, 16.327], [10.458, 1.463, 17.722], [9.95, 4.538, 13.64], [2.521, 9.859, 16.154], [8.774, 1.427, 16.425], [3.399, 7.068, 14.786], [7.762, 6.504, 16.33], [6.347, 4.767, 16.516], [3.751, 3.369, 17.903], [6.643, 4.923, 19.962]]}, "structure_after_r2SCAN": {"cell_angstrom": [10.5, 10.5, 29.0], "elements": "O O O Si O O Si Si O O O O O O Si O O Si Si O O O Si O O Si Si Si Si O O O Si Si O O O O O O O O O Si O Si O O O O O O Si Si Si O Si O Si O Si O O Si O Si Si O O O O O O O Hf O O O Hf O O O Hf O O O O Hf Hf Hf O Hf Hf Hf O Hf Hf O Hf O Hf Hf O O O Hf Hf O O O O O Hf O O O Hf O O O Hf Hf O Hf O Hf Hf O O O O O O O O O Hf O O O O O O O Yb Yb Yb O O O Yb O O O O Yb O Yb O Yb Yb O O O", "tags": "00101011101100111000011000001111010101111000110011001100011111110000110021212221121112122211212111211121221221111212221222212111111222112222121211111111111111111111", "positions_angstrom": [[1.993, 1.491, 8.821], [4.124, 2.274, 7.424], [1.979, 9.411, 12.1], [9.264, 4.665, 5.9], [8.621, 8.646, 9.838], [5.684, 2.677, 5.393], [4.786, 9.954, 9.466], [3.806, 4.015, 11.131], [8.403, 0.535, 10.423], [8.797, 4.752, 7.455], [7.414, 8.806, 12.261], [1.207, 5.802, 9.617], [2.145, 7.383, 7.885], [10.11, 0.345, 8.577], [6.608, 5.361, 10.704], [9.98, 9.006, 12.404], [3.512, 3.619, 9.602], [0.971, 0.713, 7.814], [4.201, 2.12, 5.819], [4.209, 0.537, 5.457], [8.827, 8.846, 5.91], [4.035, 2.647, 11.976], [8.765, 10.124, 9.14], [0.707, 1.694, 6.531], [6.186, 9.282, 5.889], [2.077, 8.446, 6.652], [9.853, 7.606, 6.22], [4.667, 9.713, 6.277], [4.933, 1.378, 11.511], [3.955, 7.948, 12.921], [7.775, 4.887, 11.744], [6.798, 4.804, 9.175], [0.854, 7.152, 8.849], [9.16, 4.193, 12.266], [7.365, 2.613, 7.524], [5.139, 4.92, 11.225], [4.688, 10.034, 7.866], [3.76, 9.024, 10.32], [0.895, 6.808, 12.134], [0.738, 8.294, 10.032], [0.477, 1.744, 15.477], [10.065, 7.369, 7.846], [2.804, 2.816, 5.246], [7.881, 3.848, 8.442], [4.631, 1.0, 9.957], [7.992, 1.991, 10.892], [1.689, 9.894, 7.256], [1.978, 3.761, 7.523], [10.291, 4.554, 11.151], [6.671, 6.951, 10.586], [3.549, 8.567, 5.976], [7.71, 10.076, 7.913], [3.609, 9.172, 11.971], [1.116, 5.447, 11.19], [2.926, 2.761, 8.392], [8.186, 3.61, 5.227], [1.425, 3.113, 6.137], [6.212, 9.441, 9.994], [8.626, 8.998, 13.337], [4.463, 0.062, 12.362], [7.243, 8.438, 10.703], [8.972, 2.523, 12.097], [6.491, 1.898, 11.506], [0.779, 8.424, 11.66], [9.304, 6.249, 5.484], [7.235, 2.443, 5.902], [7.643, 9.903, 6.302], [7.726, 0.898, 5.611], [8.443, 3.009, 9.711], [2.487, 4.766, 11.71], [0.268, 4.088, 5.567], [0.856, 7.983, 5.668], [7.645, 5.228, 23.338], [0.976, 8.749, 19.612], [1.101, 3.476, 22.962], [7.638, 3.406, 14.248], [7.643, 1.729, 23.334], [-0.371, 10.477, 21.577], [9.016, 8.726, 21.863], [3.518, 1.778, 19.624], [3.124, 1.651, 15.895], [-0.373, 3.478, 21.575], [4.806, 8.659, 17.7], [2.007, 5.414, 15.016], [8.333, 3.945, 17.598], [2.352, 10.483, 21.379], [3.484, 6.82, 17.647], [1.102, 10.476, 22.964], [1.102, 6.975, 22.958], [6.352, 6.976, 22.966], [8.424, 10.422, 14.117], [2.045, 3.477, 19.243], [3.768, 8.728, 21.86], [2.112, 10.482, 19.303], [2.396, 8.728, 23.33], [7.419, 10.344, 19.266], [7.252, 7.015, 19.373], [6.41, 8.648, 16.234], [6.348, 3.476, 22.963], [0.752, 10.212, 17.51], [7.413, 3.618, 19.318], [9.95, 5.314, 17.927], [-0.047, 1.727, 23.39], [6.231, 8.745, 19.432], [2.396, 5.226, 23.329], [9.015, 1.726, 21.863], [6.961, 3.354, 16.009], [5.204, 8.73, 23.391], [4.878, 3.475, 21.572], [5.729, 1.799, 15.859], [8.358, 1.741, 19.56], [0.665, 7.042, 17.745], [4.404, 1.72, 17.451], [2.354, 6.978, 21.374], [8.574, 7.148, 17.854], [4.88, 6.978, 21.576], [3.763, 1.726, 21.863], [-0.045, 5.229, 23.388], [8.768, 8.759, 19.804], [7.603, 10.477, 21.379], [6.351, 10.477, 22.963], [9.014, 5.227, 21.863], [7.646, 8.726, 23.336], [4.819, 5.185, 18.058], [-0.045, 8.724, 23.389], [2.174, 6.959, 19.224], [10.064, 8.668, 18.209], [0.604, 3.602, 17.524], [5.926, 6.89, 17.845], [8.617, 10.13, 17.645], [8.774, 5.243, 19.728], [7.602, 6.977, 21.38], [-0.37, 6.976, 21.569], [5.204, 5.226, 23.387], [3.516, 8.656, 19.643], [1.004, 5.218, 19.426], [3.767, 5.226, 21.858], [5.202, 1.726, 23.389], [2.349, 3.472, 21.376], [2.394, 1.728, 23.338], [3.516, 5.197, 19.721], [7.6, 3.48, 21.379], [0.968, 1.699, 19.273], [4.882, 10.478, 21.57], [0.118, 6.419, 14.521], [9.247, 2.012, 14.274], [7.082, 10.587, 15.975], [1.369, 8.26, 14.876], [3.369, 10.422, 17.763], [5.921, 10.779, 17.957], [1.894, 3.402, 15.789], [5.814, 3.176, 18.146], [3.83, 8.882, 15.928], [8.675, 7.738, 14.359], [9.423, 5.685, 16.025], [10.034, 1.599, 17.532], [9.967, 4.422, 13.628], [2.138, 10.215, 15.84], [8.38, 1.803, 16.187], [3.18, 7.25, 14.812], [7.417, 6.796, 16.026], [5.907, 5.097, 16.138], [3.296, 3.656, 17.568], [6.2, 5.236, 19.587]]}, "run_times": ["melt and quench of 2 cells with the learned potential PET-MAD, 64 runs (164 atoms): 2,050 to 5,884 s each on 4 vCPUs (AMD EPYC, Intel Xeon).", "r²SCAN relaxation in VASP, 128 runs (164 atoms): 921 to 14,231 s each on 16 vCPUs (AMD EPYC, Intel Xeon).", "HSE06 single point in VASP, 4 runs (164 atoms): 1,206 to 1,840 s each on 16 vCPUs (AMD EPYC)."]}